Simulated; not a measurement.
{"formula": "Li2PbGeO4", "space_group": "Pmn2_1", "property": "effective masses", "method": {"name": "r²SCAN without spin–orbit coupling or phonons, as the bare bands' conductivity masses, averaged over each edge's carriers at 300 K", "program": "The DFT code and BoltzTraP2 26.3.1", "known_error": "Without spin–orbit coupling, masses in compounds of Tl, Pb, Bi, Po or At can be far off, and in our tests on two lead chalcogenides were about four times the measured ones or more."}, "notes": ["A carrier's mass is the harmonic mean over directions.", "The distance to the next band is the least at one k-point, among the states within 0.1 eV of the edge.", "Spin–orbit coupling on its heavy atoms can change the masses markedly.", "Coordinates of k are in the reciprocal axes of the conventional cell.", "The remaining notes are on the crystal's structure and ground state.", "The gap in r²SCAN is typically 20 to 30% too narrow, by our tests.", "With spin–orbit coupling a gap in r²SCAN is usually too narrow, so it needn't be nearer the real one than the gap without."], "structure": {"cell": {"a": 7.419, "b": 5.066, "c": 5.32}, "sites": [["Li", "4b", 0.2466, 0.1839, 0], ["Pb", "2a", 0, 0.2614, 0.4686], ["Ge", "2a", 0, 0.7156, 0.0113], ["O", "2a", 0, 0.3654, 0.0329], ["O", "2a", 0, 0.8107, 0.3332], ["O", "4b", 0.1904, 0.8365, 0.8539]], "relaxed_in": "r²SCAN", "starting_structure": "a calculated one from the Alexandria database"}, "values": {"electron_mass_mₑ": 0.68, "electron_masses_by_direction_mₑ": {"along c": 0.39, "along a": 0.87, "along b": 1.4}, "electron_density_of_states_mass_mₑ": 1.2, "effective_density_of_conduction_states_at_300_K_per_cm3": 3.5e+19, "conduction_bottom_at": "zone-boundary point k = (0.5, 0, 0.5)", "distance_to_the_next_conduction_band_eV": 0.0, "hole_mass_mₑ": 1.1, "hole_masses_by_direction_mₑ": {"along c": 0.72, "along a": 0.83, "along b": 48}, "hole_density_of_states_mass_mₑ": 4.7, "effective_density_of_valence_states_at_300_K_per_cm3": 2.5e+20, "valence_top_at": "zone-boundary point k = (0.5, 0, 0.5)", "distance_to_the_next_valence_band_eV": 0.0}, "ground_state": {"method": "r²SCAN", "program": "dft", "energy_above_hull_meV_per_atom": 25, "magnetic_order": "none"}, "notes_on_the_results": {"notes": ["Two bands meet at the conduction bottom, to within 5 meV.", "Two bands meet at the valence top, to within 5 meV."]}, "run_times": {"this_property": ["r²SCAN single point with band energies, 2 runs (16 atoms, 54 k-points): 6 s (bands at 1 k-point) and 16 s (bands at 60 k-points) on 4 vCPUs (AMD EPYC).", "r²SCAN single point with band energies, 5 runs (16 atoms, 54 k-points): from 14 s (bands at 251 k-points) to 43 s (bands at 250 k-points) on 16 vCPUs (Intel Xeon), summing to 2.0 min.", "BoltzTraP2, band interpolation and Boltzmann transport (16 atoms, 4 bands, 768 irreducible k-points): 31 s on 4 vCPUs (Intel Xeon).", "Together these used 36 vCPU-minutes."]}}